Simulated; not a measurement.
{"formula": "KPd2(PO4)3", "space_group": "R-3", "property": "refractive index and optical absorption", "method": {"name": "r²SCAN by independent particles, moved to HSE06's gap, without excitons, local fields, phonons or spin–orbit coupling", "program": "dft", "known_error": "In our tests on 54 crystals with direct gaps over 1.2 eV, it missed the refractive index measured below the gap by 3% on average, while Abbe numbers were about a quarter too high, and absorption near the edge was often only half the measured."}, "notes": ["If this gap lies between the filled and the empty d levels of Pd, excitations within that shell can absorb light far below it.", "The onsets share the error of HSE06's gap. We have no test on such crystals, and in our tests on nine compounds of Pd, Pt or Ir without moments, none an oxide, fluoride or chloride, HSE06 missed the measured gap by 0.3 eV on average, either way.", "Coordinates of k are in the reciprocal axes of the conventional cell.", "The remaining notes are on the crystal's structure and ground state.", "In our tests on compounds of Rh, Ir, Pd, Pt or Au with oxygen or a halogen, the gap in r²SCAN was typically 30 to 50% narrower than HSE06's, which may itself be too wide."], "values": {"refractive_index_at_long_wavelengths": 2.29, "electronic_permittivity": 5.26, "refractive_index_at_589_nm": 2.54, "refractive_index_at_589_nm_by_polarisation": {"across c": 2.53, "along c": 2.56}, "birefringence_at_long_wavelengths": 0.027, "birefringence_at_589_nm": 0.029, "abbe_number": 5.6, "onset_of_direct_absorption_at_1_per_μm_eV": 2.94, "onset_above_band_gap_eV": 0.05, "onset_of_direct_absorption_at_10_per_μm_eV": 3.03, "direct_absorption_at_589_nm_per_μm": 0, "efficiency_of_an_ideal_solar_cell_0.5_μm_thick_by_direct_absorption_percent": 5.3}, "structure": {"cell": {"a": 8.093, "c": 23.082}, "sites": [["K", "3a", 0, 0, 0], ["K", "3b", 0, 0, 0.5], ["Pd", "6c", 0, 0, 0.1448], ["Pd", "6c", 0, 0, 0.3466], ["P", "18f", 0.0011, 0.2853, 0.2506], ["O", "18f", 0.0125, 0.2119, 0.1906], ["O", "18f", 0.0473, 0.8361, 0.09], ["O", "18f", 0.0991, 0.8724, 0.4004], ["O", "18f", 0.1003, 0.8675, 0.7018]], "relaxed_in": "r²SCAN", "starting_structure": "a guess, made by putting other elements into another crystal's structure, and relaxing or resizing it with learned potentials"}, "ground_state": {"method": "r²SCAN", "program": "dft", "energy_above_hull_meV_per_atom": 2, "magnetic_order": "none"}, "notes_on_the_results": {"notes": ["Every transition is moved up by 1.24 eV, which makes the least direct gap 2.92 eV, as in HSE06. The band gap in HSE06 is 2.89 eV, and without phonons nothing is absorbed between the two.", "The transition across r²SCAN's least direct gap, at a point near k = (0.03, 0.33, 0.35), is weak: its Kane energy 2|p|²/m is 0.02 eV, as a mean over polarisations (0.01 across c and 0.03 along c). No transition at that point up to 3.0 eV higher has a mean Kane energy of 1 eV.", "Up to 10 eV, the mean ε₂, smoothed by 0.1 eV, has peaks of 11 at 3.7 eV, 1.4 at 7.1 eV and 1.4 at 9.0 eV.", "Sunlight (AM1.5G) offers 2.5 mA/cm² above the band gap of 2.89 eV, of which a film 500 nm thick on a mirror, with no reflection at its front, absorbs 2.2. With only the radiative loss of a perfect absorber with that gap, a film's efficiency would be 5.3%."]}, "run_times": {"this_property": ["HSE06 single point with band energies (36 atoms, 25 k-points, bands at 5 k-points): 52 s on 16 vCPUs (Intel Xeon).", "r²SCAN single point with independent-particle optics (36 atoms, 50 k-points, 250 bands, k·p interpolation between the k-points): 27 s on 16 vCPUs (Intel Xeon).", "r²SCAN single point with independent-particle optics (36 atoms, 50 k-points, 1 k-point for the optics, 70 empty bands): 20 s on 16 vCPUs (Intel Xeon).", "Together these used 26 vCPU-minutes."]}}